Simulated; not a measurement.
{"series": "Te on As in BAs", "what_changes": "the dopant's concentration, and with it the shape of its ordered array", "about": "These values are gathered from the members' own records, and the series may have further members that aren't given here. A pair of members is compared in the methods that have both. The methods disagree on it if two put it in opposite orders, each by more than any stated margin, and it's otherwise too close to tell if one is within that margin. Signs are counted likewise. A percentage is null where the mean size is within the margin. Agreement between methods doesn't show that they're right.", "quantities": [{"quantity": "free electrons for each dopant, with holes negative", "methods_and_checks": ["Plane-wave PAW calculations in VASP 6.6.1 (our patched build) of ordered supercells with the undoped lattice, on r²SCAN's structures (with rVV10 in a layered host), with no spin–orbit coupling. Our own script unfolds their bands onto the host's."], "members": [{"member": "1.56% of the As sites (5.7×10²⁰ cm⁻³)", "HSE06": 1.0, "r²SCAN": 1.0, "TASK": 1.0, "LAK": 1.0}, {"member": "3.12% of the As sites (1.1×10²¹ cm⁻³)", "HSE06": 1.0, "r²SCAN": 1.0, "TASK": 1.0, "LAK": 1.0}, {"member": "6.25% of the As sites (2.3×10²¹ cm⁻³)", "HSE06": 1.0, "r²SCAN": 1.0, "TASK": 1.0, "LAK": 1.0}], "agreement": {"margin": 0.15, "all methods": {"on_each_member's_sign": {"agree": 3, "disagree": 0}, "on_each_pair's_order": {"agree": 0, "disagree": 0, "too_close_to_tell": 3}}, "r²SCAN against HSE06": {"on_each_member's_sign": {"agree": 3, "disagree": 0}, "on_each_pair's_order": {"agree": 0, "disagree": 0, "too_close_to_tell": 3}, "mean_difference": 0.0, "mean_absolute_difference_as_percent_of_the_mean_size": 0.0, "mean_absolute_difference_in_changes_between_members_as_percent_of_their_mean_size": null}, "TASK against HSE06": {"on_each_member's_sign": {"agree": 3, "disagree": 0}, "on_each_pair's_order": {"agree": 0, "disagree": 0, "too_close_to_tell": 3}, "mean_difference": 0.0, "mean_absolute_difference_as_percent_of_the_mean_size": 0.0, "mean_absolute_difference_in_changes_between_members_as_percent_of_their_mean_size": null}, "LAK against HSE06": {"on_each_member's_sign": {"agree": 3, "disagree": 0}, "on_each_pair's_order": {"agree": 0, "disagree": 0, "too_close_to_tell": 3}, "mean_difference": 0.0, "mean_absolute_difference_as_percent_of_the_mean_size": 0.0, "mean_absolute_difference_in_changes_between_members_as_percent_of_their_mean_size": null}}}, {"quantity": "the change in the gap between the host's band edges, at the undoped lattice, in eV", "methods_and_checks": ["Plane-wave PAW calculations in VASP 6.6.1 (our patched build) of ordered supercells with the undoped lattice, on r²SCAN's structures (with rVV10 in a layered host), with no spin–orbit coupling. Our own script unfolds their bands onto the host's. None of these functionals has the carriers' dynamical screening, which narrows a real doped crystal's gap, and only the hybrid has part of their exchange. The gap's narrowing by carriers missed our check: for Si in β-Ga₂O₃ and Zn in GaAs, HSE06 gave only about 12% of that inferred from measurements, and the meta-GGAs about 5%. For 11 isovalent dopants in tetrahedral hosts and In₂O₃, HSE06's change of gap, with the lattice free, always had the measured sign, and a median error of 0.02 eV, or 18% (15 to 34% in the meta-GGAs). It missed our check on the differences between one host's dopants. The array's shape matters. For 147 dopants in two shapes of cell, scaled to one concentration, r²SCAN's change of gap differed by a median of 0.012 eV (28% of it), and for one in ten by over 0.04 eV, or more than its own size. The edges are the host's own, at Γ and at 0.80 of the way from Γ to X, and each is the mean of any states that the dopant splits, at one k-point of the cell. Its own states, a split-off one or another valley may lie further into the gap."], "members": [{"member": "1.56% of the As sites (5.7×10²⁰ cm⁻³)", "HSE06": -0.045, "r²SCAN": -0.03, "TASK": -0.036, "LAK": -0.035}, {"member": "3.12% of the As sites (1.1×10²¹ cm⁻³)", "HSE06": -0.062, "r²SCAN": -0.041, "TASK": -0.053, "LAK": -0.048}, {"member": "6.25% of the As sites (2.3×10²¹ cm⁻³)", "HSE06": -0.113, "r²SCAN": -0.066, "TASK": -0.089, "LAK": -0.08}], "agreement": {"margin": 0.01, "all methods": {"on_each_member's_sign": {"agree": 3, "disagree": 0}, "on_each_pair's_order": {"agree": 3, "disagree": 0}}, "r²SCAN against HSE06": {"on_each_member's_sign": {"agree": 3, "disagree": 0}, "on_each_pair's_order": {"agree": 3, "disagree": 0}, "mean_difference": 0.0277, "mean_absolute_difference_as_percent_of_the_mean_size": 37.7, "mean_absolute_difference_in_changes_between_members_as_percent_of_their_mean_size": 47.1}, "TASK against HSE06": {"on_each_member's_sign": {"agree": 3, "disagree": 0}, "on_each_pair's_order": {"agree": 3, "disagree": 0}, "mean_difference": 0.014, "mean_absolute_difference_as_percent_of_the_mean_size": 19.1, "mean_absolute_difference_in_changes_between_members_as_percent_of_their_mean_size": 22.1}, "LAK against HSE06": {"on_each_member's_sign": {"agree": 3, "disagree": 0}, "on_each_pair's_order": {"agree": 3, "disagree": 0}, "mean_difference": 0.019, "mean_absolute_difference_as_percent_of_the_mean_size": 25.9, "mean_absolute_difference_in_changes_between_members_as_percent_of_their_mean_size": 33.8}}}, {"quantity": "the change in the gap once the lattice is free, in eV", "methods_and_checks": ["Plane-wave PAW calculations in VASP 6.6.1 (our patched build) of ordered supercells with the undoped lattice, on r²SCAN's structures (with rVV10 in a layered host), with no spin–orbit coupling. Our own script unfolds their bands onto the host's. None of these functionals has the carriers' dynamical screening, which narrows a real doped crystal's gap, and only the hybrid has part of their exchange. The gap's narrowing by carriers missed our check: for Si in β-Ga₂O₃ and Zn in GaAs, HSE06 gave only about 12% of that inferred from measurements, and the meta-GGAs about 5%. For 11 isovalent dopants in tetrahedral hosts and In₂O₃, HSE06's change of gap, with the lattice free, always had the measured sign, and a median error of 0.02 eV, or 18% (15 to 34% in the meta-GGAs). It missed our check on the differences between one host's dopants. The array's shape matters. For 147 dopants in two shapes of cell, scaled to one concentration, r²SCAN's change of gap differed by a median of 0.012 eV (28% of it), and for one in ten by over 0.04 eV, or more than its own size. The edges are the host's own, at Γ and at 0.80 of the way from Γ to X, and each is the mean of any states that the dopant splits, at one k-point of the cell. Its own states, a split-off one or another valley may lie further into the gap. To that is added the undoped host's change of gap, in r²SCAN, under the strain that would free the doped cell."], "members": [{"member": "1.56% of the As sites (5.7×10²⁰ cm⁻³)", "HSE06": -0.04, "r²SCAN": -0.025, "TASK": -0.031, "LAK": -0.03}, {"member": "3.12% of the As sites (1.1×10²¹ cm⁻³)", "HSE06": -0.052, "r²SCAN": -0.031, "TASK": -0.043, "LAK": -0.038}, {"member": "6.25% of the As sites (2.3×10²¹ cm⁻³)", "HSE06": -0.093, "r²SCAN": -0.046, "TASK": -0.068, "LAK": -0.06}], "agreement": {"margin": 0.01, "all methods": {"on_each_member's_sign": {"agree": 3, "disagree": 0}, "on_each_pair's_order": {"agree": 2, "disagree": 0, "too_close_to_tell": 1}}, "r²SCAN against HSE06": {"on_each_member's_sign": {"agree": 3, "disagree": 0}, "on_each_pair's_order": {"agree": 2, "disagree": 0, "too_close_to_tell": 1}, "mean_difference": 0.0277, "mean_absolute_difference_as_percent_of_the_mean_size": 44.9, "mean_absolute_difference_in_changes_between_members_as_percent_of_their_mean_size": 60.4}, "TASK against HSE06": {"on_each_member's_sign": {"agree": 3, "disagree": 0}, "on_each_pair's_order": {"agree": 3, "disagree": 0}, "mean_difference": 0.0143, "mean_absolute_difference_as_percent_of_the_mean_size": 23.2, "mean_absolute_difference_in_changes_between_members_as_percent_of_their_mean_size": 30.2}, "LAK against HSE06": {"on_each_member's_sign": {"agree": 3, "disagree": 0}, "on_each_pair's_order": {"agree": 2, "disagree": 0, "too_close_to_tell": 1}, "mean_difference": 0.019, "mean_absolute_difference_as_percent_of_the_mean_size": 30.8, "mean_absolute_difference_in_changes_between_members_as_percent_of_their_mean_size": 43.4}}}, {"quantity": "the Fermi level's depth into the conduction band, in eV", "methods_and_checks": ["Plane-wave PAW calculations in VASP 6.6.1 (our patched build) of ordered supercells with the undoped lattice, on r²SCAN's structures (with rVV10 in a layered host), with no spin–orbit coupling. Our own script unfolds their bands onto the host's. The rise of the absorption edge, or of the Fermi level over the valence edge, missed our check: for 10 donors in oxides and GaN, HSE06's was always above the measured one, by a median of 0.24 eV, or 82%, and the meta-GGAs' by 0.23 to 0.29 eV. It had the right order in 39 of the 41 pairs of one lab's samples that differ by over 0.05 eV. Between two shapes of cell, for 120 donors and acceptors in r²SCAN, the dopant's effect on the Fermi level differed by a median of 0.006 eV (2% of its depth), and for one in ten by over 0.04 eV (9%). Its effect on the mass differed by under 4% of the mass for nine in ten."], "members": [{"member": "1.56% of the As sites (5.7×10²⁰ cm⁻³)", "HSE06": 0.2, "r²SCAN": 0.193, "TASK": 0.198, "LAK": 0.183}, {"member": "3.12% of the As sites (1.1×10²¹ cm⁻³)", "HSE06": 0.301, "r²SCAN": 0.294, "TASK": 0.306, "LAK": 0.284}, {"member": "6.25% of the As sites (2.3×10²¹ cm⁻³)", "HSE06": 0.456, "r²SCAN": 0.439, "TASK": 0.466, "LAK": 0.434}], "agreement": {"margin": 0.03, "all methods": {"on_each_member's_sign": {"agree": 3, "disagree": 0}, "on_each_pair's_order": {"agree": 3, "disagree": 0}}, "r²SCAN against HSE06": {"on_each_member's_sign": {"agree": 3, "disagree": 0}, "on_each_pair's_order": {"agree": 3, "disagree": 0}, "mean_difference": -0.0103, "mean_absolute_difference_as_percent_of_the_mean_size": 3.2, "mean_absolute_difference_in_changes_between_members_as_percent_of_their_mean_size": 3.9}, "TASK against HSE06": {"on_each_member's_sign": {"agree": 3, "disagree": 0}, "on_each_pair's_order": {"agree": 3, "disagree": 0}, "mean_difference": 0.00433, "mean_absolute_difference_as_percent_of_the_mean_size": 1.8, "mean_absolute_difference_in_changes_between_members_as_percent_of_their_mean_size": 4.7}, "LAK against HSE06": {"on_each_member's_sign": {"agree": 3, "disagree": 0}, "on_each_pair's_order": {"agree": 3, "disagree": 0}, "mean_difference": -0.0187, "mean_absolute_difference_as_percent_of_the_mean_size": 5.9, "mean_absolute_difference_in_changes_between_members_as_percent_of_their_mean_size": 2.0}}}, {"quantity": "the electrons' optical mass, in free electron masses", "methods_and_checks": ["Plane-wave PAW calculations in VASP 6.6.1 (our patched build) of ordered supercells with the undoped lattice, on r²SCAN's structures (with rVV10 in a layered host), with no spin–orbit coupling. Our own script unfolds their bands onto the host's. The masses missed our check against measured plasma energies: for 10 pairs of host and dopant, HSE06's median error was 32%, and the meta-GGAs' 19 to 34%. In HSE06, Mo in In₂O₃ got no mass, and counts as a miss. P in Ge was within 1%, Sn in In₂O₃ about 10% too light, C in GaAs 45% too heavy, and Nb in SrTiO₃ 65% too light. Two labs' masses for Al in ZnO themselves differ by a factor of 1.8. Between two shapes of cell, for 120 donors and acceptors in r²SCAN, the dopant's effect on the Fermi level differed by a median of 0.006 eV (2% of its depth), and for one in ten by over 0.04 eV (9%). Its effect on the mass differed by under 4% of the mass for nine in ten."], "members": [{"member": "1.56% of the As sites (5.7×10²⁰ cm⁻³)", "HSE06": 0.323, "r²SCAN": 0.331, "TASK": 0.313, "LAK": 0.338}, {"member": "3.12% of the As sites (1.1×10²¹ cm⁻³)", "HSE06": 0.368, "r²SCAN": 0.375, "TASK": 0.349, "LAK": 0.381}, {"member": "6.25% of the As sites (2.3×10²¹ cm⁻³)", "HSE06": 0.387, "r²SCAN": 0.405, "TASK": 0.387, "LAK": 0.421}], "agreement": {"margin": 0.03, "all methods": {"on_each_member's_sign": {"agree": 3, "disagree": 0}, "on_each_pair's_order": {"agree": 2, "disagree": 0, "too_close_to_tell": 1}}, "r²SCAN against HSE06": {"on_each_member's_sign": {"agree": 3, "disagree": 0}, "on_each_pair's_order": {"agree": 2, "disagree": 0, "too_close_to_tell": 1}, "mean_difference": 0.011, "mean_absolute_difference_as_percent_of_the_mean_size": 3.1, "mean_absolute_difference_in_changes_between_members_as_percent_of_their_mean_size": 17.2}, "TASK against HSE06": {"on_each_member's_sign": {"agree": 3, "disagree": 0}, "on_each_pair's_order": {"agree": 2, "disagree": 0, "too_close_to_tell": 1}, "mean_difference": -0.00967, "mean_absolute_difference_as_percent_of_the_mean_size": 2.7, "mean_absolute_difference_in_changes_between_members_as_percent_of_their_mean_size": 29.7}, "LAK against HSE06": {"on_each_member's_sign": {"agree": 3, "disagree": 0}, "on_each_pair's_order": {"agree": 2, "disagree": 0, "too_close_to_tell": 1}, "mean_difference": 0.0207, "mean_absolute_difference_as_percent_of_the_mean_size": 5.8, "mean_absolute_difference_in_changes_between_members_as_percent_of_their_mean_size": 32.8}}}, {"quantity": "the electrons' optical mass over that of the undoped host's rigid bands with as many, less one, in %", "methods_and_checks": ["Plane-wave PAW calculations in VASP 6.6.1 (our patched build) of ordered supercells with the undoped lattice, on r²SCAN's structures (with rVV10 in a layered host), with no spin–orbit coupling. Our own script unfolds their bands onto the host's. Between two shapes of cell, for 120 donors and acceptors in r²SCAN, the dopant's effect on the Fermi level differed by a median of 0.006 eV (2% of its depth), and for one in ten by over 0.04 eV (9%). Its effect on the mass differed by under 4% of the mass for nine in ten."], "members": [{"member": "1.56% of the As sites (5.7×10²⁰ cm⁻³)", "HSE06": 0.0, "r²SCAN": 1.0, "TASK": 1.0, "LAK": 1.0}, {"member": "3.12% of the As sites (1.1×10²¹ cm⁻³)", "HSE06": 1.0, "r²SCAN": 1.0, "TASK": 1.0, "LAK": 2.0}, {"member": "6.25% of the As sites (2.3×10²¹ cm⁻³)", "HSE06": -1.0, "r²SCAN": 1.0, "TASK": 0.0, "LAK": 1.0}], "agreement": {"margin": 8.0, "all methods": {"on_each_member's_sign": {"agree": 0, "disagree": 0, "too_close_to_tell": 3}, "on_each_pair's_order": {"agree": 0, "disagree": 0, "too_close_to_tell": 3}}, "r²SCAN against HSE06": {"on_each_member's_sign": {"agree": 0, "disagree": 0, "too_close_to_tell": 3}, "on_each_pair's_order": {"agree": 0, "disagree": 0, "too_close_to_tell": 3}, "mean_difference": 1.0, "mean_absolute_difference_as_percent_of_the_mean_size": null, "mean_absolute_difference_in_changes_between_members_as_percent_of_their_mean_size": null}, "TASK against HSE06": {"on_each_member's_sign": {"agree": 0, "disagree": 0, "too_close_to_tell": 3}, "on_each_pair's_order": {"agree": 0, "disagree": 0, "too_close_to_tell": 3}, "mean_difference": 0.667, "mean_absolute_difference_as_percent_of_the_mean_size": null, "mean_absolute_difference_in_changes_between_members_as_percent_of_their_mean_size": null}, "LAK against HSE06": {"on_each_member's_sign": {"agree": 0, "disagree": 0, "too_close_to_tell": 3}, "on_each_pair's_order": {"agree": 0, "disagree": 0, "too_close_to_tell": 3}, "mean_difference": 1.33, "mean_absolute_difference_as_percent_of_the_mean_size": null, "mean_absolute_difference_in_changes_between_members_as_percent_of_their_mean_size": null}}}, {"quantity": "the lattice's mean linear strain over the dopants' density, in Å³", "methods_and_checks": ["r²SCAN in VASP 6.6.1 (our patched build): the stress of an ordered supercell, relaxed at the undoped lattice, over the host's stiffness. Against measured lattices, for 17 dopants in Si, Ge, diamond, GaAs, GaSb and two oxides, the median error in the strain over the dopants' density was 0.25 Å³, or 9%, with every sign right, which passed our check. In those oxides, Nb's in SrTiO₃ was 1% too large, and Sn's in In₂O₃ 37% too small. It has no layered host."], "members": [{"member": "1.56% of the As sites (5.7×10²⁰ cm⁻³)", "r²SCAN": 2.8}, {"member": "3.12% of the As sites (1.1×10²¹ cm⁻³)", "r²SCAN": 2.8}, {"member": "6.25% of the As sites (2.3×10²¹ cm⁻³)", "r²SCAN": 2.82}]}]}